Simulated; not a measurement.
{"step": "CH3NCH* → CH2NCH* + H*", "face": "Pt(111)", "about": "Part of a network of reactions for the thermal atomic layer deposition of Pt on itself. The slab was cut from the crystal at rev-vdW-DF2's lattice (a = 3.954 Å), and is 6.8 Å thick, with its lowest 50% of atoms held. In rev-vdW-DF2's tests of this slab with Cl, CO and an adatom, a finer k-mesh than the energies' moved an energy of adsorption by up to 0.02 eV (1.5%), a wider cell (where the site was the same) by 0.03 eV (1.7%), and more held layers by 0.04 eV (2.7%), where the percentages are of those energies' mean size.", "method": "Plane-wave PAW DFT in our DFT code. rev-vdW-DF2 made the structures and vibrations, from starts that learned potentials proposed, and r²SCAN+rVV10, optB88-vdW and RPBE are single points on those structures. optB88-vdW is close kin to rev-vdW-DF2, so their agreement shows little, and RPBE has no dispersion, so it binds large fragments too weakly. A star marks what is adsorbed. Each fragment is alone in its cell on a clean face, where a film that grows is crowded and rough. Energies are electronic, with no zero-point energy unless they say so. The slab is Pt76, with its lowest 38 atoms held, in a cell of 1.29 nm² by 25 Å, with a dipole correction. Its k-mesh is 2×2 shifted for structures and 3×3 shifted for energies, which are extrapolated from a Gaussian smearing of 0.2 eV. Each energy had a search for lower electronic states. rev-vdW-DF2's also tested for a magnet, and the other methods have spin only where it found one. Wavenumbers are with the slab held still, so by the reduced mass the stretch of a bond to one of its atoms is too low, by up to about half where that atom is much the lighter. Reactants and products are each at their lowest found, and apart, from runs that aren't among those timed here. Atoms count as bonded within 1.22 times the sum of their covalent radii plus 0.1 Å, and hollows of different stacking aren't told apart.", "search": "The learned potential PET-MAD began 18 scans and 40 guesses with the bonds half made, and refined the lowest, which it also tried at 24 other places. Another learned potential climbed from 32 copies of the lowest tops. DFT tried 2 of the lowest paths, and a lower one may exist. Moves between sites and conformers are taken to be faster than the step. One calculator jumped between all these structures, which is the likely cause of any warning on its trajectory's energy.", "known_errors": ["Against 15 barriers of small molecules on Ru, Rh, Ir and NiAl, derived from measurements (three are those of functionals that match molecular beams, one of them RPBE), the mean absolute error was 0.41 eV (46% of the mean size) in rev-vdW-DF2, 0.50 (55%) in r²SCAN+rVV10, 0.35 (39%) in optB88-vdW and 0.16 (18%) in RPBE. On average rev-vdW-DF2 put the 7 from the gas 0.56 eV (77%) too low, the 5 splittings on the surface 0.29 eV (31%) too low and the 3 recombinations 0.28 eV (22%) too high. In rev-vdW-DF2, 29 differences between them of over 0.2 eV (0.87 on average) were 58% off, and 86% had the right sign. So rev-vdW-DF2 missed our pass mark (0.2 eV and 25%, with differences under 50% off and 85% right in sign). RPBE met it. Trends between faces are barely tested. No measured case had a halogen, a precursor or a large ligand, or was on Mo or a silicide.", "A random 162 steps were searched again on PET-MAD alone, about three times as hard and from another seed. In rev-vdW-DF2 its top was over 0.1 eV lower (about 14% of a typical barrier) in 24, and that much higher in 11. Only 10 of the lower ones were converged saddles that lead to the products, and those were at most 0.5 eV lower.", "As a test of the program alone, VASP made r²SCAN+rVV10 single points on the same structures for 1099 steps of smaller fragments without spin. Its barriers differed from our DFT code's by a mean 0.004 eV (0.6% of their mean size), and by at most 0.03."], "outcome": "The top is a saddle that was converged on DFT's forces, with a negative curvature along its mode. DFT relaxations from its two sides gave the structures before and after it. Those could stop at 0.05 eV/Å, so either may be a shelf and no true minimum.", "top_above_the_reactants_eV": {"rev-vdW-DF2": 0.85, "r²SCAN+rVV10": 0.81, "optB88-vdW": 0.94, "RPBE": 1.1, "range": "0.29 eV, 31% of their mean size (0.13 eV without RPBE)"}, "reaction_energy_eV": {"rev-vdW-DF2": 0.25, "r²SCAN+rVV10": 0.15, "optB88-vdW": 0.37, "RPBE": 0.44, "range": "0.29 eV, 96% of their mean size (0.22 eV without RPBE)", "signs": "agree"}, "rates": {"about": "By transition-state theory, at kT/h over the highest in free energy of the top and the two sides, with no tunnelling, diffusion or count of equivalent paths. Where two fragments meet, a constant is per site, and is to be multiplied by both coverages. The adsorbate's atoms vibrate harmonically on a rigid slab, with imaginary modes and those under 50 cm⁻¹ raised to that, which understates the entropy of what is loosely bound.", "°C": [200, 300, 400], "forward": {"rev-vdW-DF2_zero_point_change_to_the_top_eV": -0.18, "rev-vdW-DF2_prefactor_over_the_top_at_300_°C_per_s": "9.5e+11", "log10_rate_constant_per_s": {"rev-vdW-DF2": [4.9, 6.1, 7.0], "r²SCAN+rVV10": [5.2, 6.4, 7.3], "optB88-vdW": [3.9, 5.3, 6.4], "RPBE": [2.1, 3.9, 5.1], "range": [3.1, 2.5, 2.2], "range_without_RPBE": [1.3, 1.1, 0.9]}}, "backward": {"rev-vdW-DF2_zero_point_change_to_the_top_eV": -0.01, "rev-vdW-DF2_prefactor_over_the_top_at_300_°C_per_s": "3.7e+12", "log10_rate_constant_per_s": {"rev-vdW-DF2": [6.3, 7.5, 8.2], "r²SCAN+rVV10": [5.6, 6.9, 7.7], "optB88-vdW": [6.6, 7.7, 8.4], "RPBE": [5.6, 6.8, 7.7], "range": [1.0, 0.9, 0.7], "range_without_RPBE": [1.0, 0.8, 0.7]}}}, "in_rev-vdW-DF2": {"apart": {"CH3NCH*": "C to 1 Pt; N to 1 Pt", "CH2NCH*": "C to 2 Pt; N to 1 Pt", "H*": "H to 3 Pt"}, "along_the_path": {"before": {"eV_against_the_top_on_the_structures_mesh": -0.74, "parting_C4–H6_Å": 1.1, "bonded": "C to 2 Pt; N to 1 Pt"}, "top": {"eV_against_the_top_on_the_structures_mesh": 0.0, "parting_C4–H6_Å": 1.62, "bonded": "C to 2 Pt; N to 1 Pt; H to 1 Pt"}, "after": {"eV_against_the_top_on_the_structures_mesh": -0.53, "parting_C4–H6_Å": 3.34, "bonded": "C to 2 Pt; N to 1 Pt; H to 1 Pt"}}, "at_the_top": {"bonds_to_the_slab_Å": {"C1–Pt(s)": [2.05, 2.09], "N3–Pt(s)": [2.04], "H6–Pt(s)": [1.67]}, "own_bonds_Å": {"C1–H2": 1.1, "C1–N3": 1.39, "N3–C4": 1.34, "C4–H5": 1.1, "C4–H7": 1.09}, "bader_charge_e": -0.05, "bader_charges_e": {"C1": 0.26, "H2": 0.08, "N3": -1.06, "C4": 0.49, "H5": 0.07, "H6": 0.01, "H7": 0.09}, "work_function_eV": {"clean": 5.95, "with_it": 5.19}, "d_band_centre_of_the_bonded_atoms_when_clean_eV": -2.18, "largest_move_of_a_slab_atom_Å": 0.18, "wavenumbers_cm-1": "788i 183 228 318 367 440 448 524 635 747 834 916 987 1129 1199 1270 1425 1512 2959 2995 3130", "structure_Å": "C1 0.00 0.00 1.57; H2 0.42 -0.53 2.44; N3 -0.67 1.19 1.85; C4 -0.19 2.12 2.68; H5 0.56 1.82 3.41; H6 0.77 2.98 1.70; H7 -0.84 2.97 2.90; Pt(s) -0.94 -1.15 0.15; Pt(s) 1.37 0.42 0.05; Pt(s) -1.42 1.74 0.03; Pt(s) 0.97 3.33 0.08"}}, "run_times": ["a search for a fragment's poses with the learned potential PET-MAD (83 atoms): 546 s on 16 vCPUs (AMD EPYC).", "a search for a step's saddles with the learned potential PET-MAD (83 atoms): 985 s on 16 vCPUs (AMD EPYC).", "rev-vdW-DF2 search for a saddle and its ends in our DFT code, with the learned potential PET-MAD choosing the steps (83 atoms): 2,924 s on 16 vCPUs (Intel Xeon).", "rev-vdW-DF2 relaxation of a slab in our DFT code (76 atoms): 85 s on 16 vCPUs (Intel Xeon).", "rev-vdW-DF2 single point on a slab in our DFT code, with a search for lower electronic states, 3 runs (76 to 83 atoms): 26 to 1,383 s each on 16 vCPUs (AMD EPYC, Intel Xeon).", "r²SCAN+rVV10 single point on a slab in our DFT code, with a search for lower electronic states, 2 runs (76 to 83 atoms): 201 to 345 s each on 16 vCPUs (AMD EPYC).", "optB88-vdW single point on a slab in our DFT code, with a search for lower electronic states, 2 runs (76 to 83 atoms): 106 to 156 s each on 16 vCPUs (AMD EPYC, Intel Xeon).", "RPBE single point on a slab in our DFT code, with a search for lower electronic states, 2 runs (76 to 83 atoms): 59 to 88 s each on 16 vCPUs (AMD EPYC, Intel Xeon).", "searches for saddles and their ends with a learned potential, and not DFT (83 atoms): 12 s on one shared H100.", "rev-vdW-DF2 force constants of an adsorbate by finite differences in our DFT code, 2 runs (83 atoms): 1,046 to 1,692 s each on 16 vCPUs (Intel Xeon)."]}